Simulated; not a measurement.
{"step": "cyclo[CCCH(O)CHCH]* → CHCHCCCHO*", "face": "Mo(321)", "about": "Part of a network of reactions for the thermal atomic layer deposition of Mo on itself. The slab was cut from the crystal at rev-vdW-DF2's lattice (a = 3.149 Å), and is 8.2 Å thick, with its lowest 45% of atoms held. It has narrow (110) terraces, between close-packed steps. In rev-vdW-DF2's tests of this slab with Cl, CO and an adatom, a finer k-mesh than the energies' moved an energy of adsorption by up to 0.02 eV (0.9%), a wider cell (where the site was the same) by 0.010 eV (0.5%), and more held layers by 0.007 eV (0.4%), where the percentages are of those energies' mean size.", "method": "Plane-wave PAW DFT in our DFT code. rev-vdW-DF2 made the structures and vibrations, from starts that learned potentials proposed, and r²SCAN+rVV10, optB88-vdW and RPBE are single points on those structures. optB88-vdW is close kin to rev-vdW-DF2, so their agreement shows little, and RPBE has no dispersion, so it binds large fragments too weakly. A star marks what is adsorbed. Each fragment is alone in its cell on a clean face, where a film that grows is crowded and rough. Energies are electronic, with no zero-point energy unless they say so. The slab is Mo66, with its lowest 30 atoms held, in a cell of 1.11 nm² by 25 Å, with a dipole correction. Its k-mesh is 2×2 shifted for structures and 3×3 for energies, which are extrapolated from a Gaussian smearing of 0.2 eV. Each energy had a search for lower electronic states. rev-vdW-DF2's also tested for a magnet, and the other methods have spin only where it found one. Wavenumbers are with the slab held still, so by the reduced mass the stretch of a bond to one of its atoms is too low, by up to about half where that atom is much the lighter. Reactants and products are each at their lowest found, and apart, from runs that aren't among those timed here. Atoms count as bonded within 1.22 times the sum of their covalent radii plus 0.1 Å, and hollows of different stacking aren't told apart.", "search": "The learned potential PET-MAD began 18 scans and 40 guesses with the bonds half made, and refined the lowest, which it also tried at 24 other places. Another learned potential climbed from 32 copies of the lowest tops. DFT tried 2 of the lowest paths, and a lower one may exist. Moves between sites and conformers are taken to be faster than the step. One calculator jumped between all these structures, which is the likely cause of any warning on its trajectory's energy.", "known_errors": ["Against 15 barriers of small molecules on Ru, Rh, Ir and NiAl, derived from measurements (three are those of functionals that match molecular beams, one of them RPBE), the mean absolute error was 0.41 eV (46% of the mean size) in rev-vdW-DF2, 0.50 (55%) in r²SCAN+rVV10, 0.35 (39%) in optB88-vdW and 0.16 (18%) in RPBE. On average rev-vdW-DF2 put the 7 from the gas 0.56 eV (77%) too low, the 5 splittings on the surface 0.29 eV (31%) too low and the 3 recombinations 0.28 eV (22%) too high. In rev-vdW-DF2, 29 differences between them of over 0.2 eV (0.87 on average) were 58% off, and 86% had the right sign. So rev-vdW-DF2 missed our pass mark (0.2 eV and 25%, with differences under 50% off and 85% right in sign). RPBE met it. Trends between faces are barely tested. No measured case had a halogen, a precursor or a large ligand, or was on Mo or a silicide.", "A random 162 steps were searched again on PET-MAD alone, about three times as hard and from another seed. In rev-vdW-DF2 its top was over 0.1 eV lower (about 14% of a typical barrier) in 24, and that much higher in 11. Only 10 of the lower ones were converged saddles that lead to the products, and those were at most 0.5 eV lower.", "As a test of the program alone, VASP made r²SCAN+rVV10 single points on the same structures for 1099 steps of smaller fragments without spin. Its barriers differed from our DFT code's by a mean 0.004 eV (0.6% of their mean size), and by at most 0.03."], "outcome": "The top is a saddle that was converged on DFT's forces, with a negative curvature along its mode. DFT relaxations from its two sides gave the structures before and after it. Those could stop at 0.05 eV/Å, so either may be a shelf and no true minimum.", "top_above_the_reactants_eV": {"rev-vdW-DF2": 0.4, "r²SCAN+rVV10": 0.41, "optB88-vdW": 0.43, "RPBE": 0.44, "range": "0.04 eV, 10% of their mean size (0.03 eV without RPBE)"}, "reaction_energy_eV": {"rev-vdW-DF2": -0.41, "r²SCAN+rVV10": -0.44, "optB88-vdW": -0.4, "RPBE": -0.34, "range": "0.10 eV, 25% of their mean size (0.04 eV without RPBE)", "signs": "agree"}, "rates": {"about": "By transition-state theory, at kT/h over the highest in free energy of the top and the two sides, with no tunnelling, diffusion or count of equivalent paths. Where two fragments meet, a constant is per site, and is to be multiplied by both coverages. The adsorbate's atoms vibrate harmonically on a rigid slab, with imaginary modes and those under 50 cm⁻¹ raised to that, which understates the entropy of what is loosely bound.", "°C": [200, 300, 400], "forward": {"rev-vdW-DF2_zero_point_change_to_the_top_eV": -0.05, "rev-vdW-DF2_prefactor_over_the_top_at_300_°C_per_s": "1.2e+13", "log10_rate_constant_per_s": {"rev-vdW-DF2": [9.3, 10.0, 10.5], "r²SCAN+rVV10": [9.2, 9.9, 10.4], "optB88-vdW": [9.0, 9.7, 10.3], "RPBE": [8.9, 9.7, 10.2], "range": [0.4, 0.3, 0.3], "range_without_RPBE": [0.3, 0.3, 0.2]}}, "backward": {"rev-vdW-DF2_zero_point_change_to_the_top_eV": 0.01, "rev-vdW-DF2_prefactor_over_the_top_at_300_°C_per_s": "4.7e+12", "log10_rate_constant_per_s": {"rev-vdW-DF2": [4.0, 5.5, 6.6], "r²SCAN+rVV10": [3.5, 5.1, 6.3], "optB88-vdW": [3.8, 5.3, 6.4], "RPBE": [4.3, 5.8, 6.8], "range": [0.8, 0.7, 0.5], "range_without_RPBE": [0.5, 0.4, 0.3]}}}, "in_rev-vdW-DF2": {"apart": {"cyclo[CCCH(O)CHCH]*": "O to 2 Mo; C to 1 Mo (×2); C to 4 Mo; C to 3 Mo; C to 2 Mo", "CHCHCCCHO*": "C to 3 Mo (×2); C to 1 Mo (×2); C to 4 Mo; O to 2 Mo"}, "along_the_path": {"before": {"eV_against_the_top_on_the_structures_mesh": -0.38, "parting_C2–C8_Å": 1.55, "bonded": "O to 2 Mo; C to 1 Mo (×2); C to 4 Mo; C to 3 Mo; C to 2 Mo"}, "top": {"eV_against_the_top_on_the_structures_mesh": 0.0, "parting_C2–C8_Å": 1.98, "bonded": "O to 2 Mo; C to 1 Mo (×2); C to 4 Mo; C to 3 Mo; C to 2 Mo"}, "after": {"eV_against_the_top_on_the_structures_mesh": -0.31, "parting_C2–C8_Å": 2.58, "bonded": "O to 2 Mo; C to 1 Mo (×2); C to 3 Mo (×2); C to 2 Mo"}}, "at_the_top": {"bonds_to_the_slab_Å": {"O1–Mo(s)": [2.11, 2.22], "C2–Mo(s)": [2.28], "C4–Mo(s)": [2.2, 2.21, 2.46, 2.57], "C5–Mo(s)": [2.22, 2.27, 2.32], "C6–Mo(s)": [2.44], "C8–Mo(s)": [2.21, 2.29]}, "own_bonds_Å": {"O1–C2": 1.37, "C2–H3": 1.1, "C2–C4": 1.49, "C4–C5": 1.5, "C5–C6": 1.47, "C6–H7": 1.09, "C6–C8": 1.45, "C8–H9": 1.1}, "bader_charge_e": -2.18, "bader_charges_e": {"O1": -1.13, "C2": 0.52, "H3": 0.08, "C4": -0.58, "C5": -0.59, "C6": -0.13, "H7": 0.05, "C8": -0.45, "H9": 0.05}, "work_function_eV": {"clean": 4.45, "with_it": 4.16}, "d_band_centre_of_the_bonded_atoms_when_clean_eV": -0.19, "largest_move_of_a_slab_atom_Å": 0.15, "wavenumbers_cm-1": "303i 160 220 233 278 332 356 433 450 520 540 611 709 737 787 878 912 943 1039 1080 1087 1098 1245 1253 2976 3011 3058", "structure_Å": "O1 0.00 0.00 1.55; C2 -0.19 1.35 1.60; H3 0.04 1.78 2.58; C4 0.05 2.16 0.37; C5 -0.61 3.51 0.50; C6 -1.78 3.32 1.37; H7 -2.25 4.18 1.85; C8 -2.07 1.95 1.74; H9 -2.50 1.73 2.73; Mo(s) -1.64 0.40 0.11; Mo(s) 0.49 -1.42 0.06; Mo(s) -1.57 3.02 -1.44; Mo(s) 0.51 1.13 -1.53; Mo(s) 1.41 3.56 -0.64; Mo(s) -0.52 5.45 -0.67; Mo(s) -3.56 2.22 0.12"}}, "run_times": ["a search for a fragment's poses with the learned potential PET-MAD (75 atoms): 463 s on 16 vCPUs (AMD EPYC).", "a search for a step's saddles with the learned potential PET-MAD (75 atoms): 338 s on 16 vCPUs (AMD EPYC).", "rev-vdW-DF2 search for a saddle and its ends in our DFT code, with the learned potential PET-MAD choosing the steps (75 atoms): 896 s on 16 vCPUs (AMD EPYC).", "rev-vdW-DF2 relaxation of a slab in our DFT code (66 atoms): 29 s on 16 vCPUs (AMD EPYC).", "rev-vdW-DF2 single point on a slab in our DFT code, with a search for lower electronic states, 3 runs (66 to 75 atoms): 16 to 602 s each on 16 vCPUs (AMD EPYC, Intel Xeon).", "r²SCAN+rVV10 single point on a slab in our DFT code, with a search for lower electronic states, 2 runs (66 to 75 atoms): 117 to 169 s each on 16 vCPUs (AMD EPYC).", "optB88-vdW single point on a slab in our DFT code, with a search for lower electronic states, 2 runs (66 to 75 atoms): 36 to 82 s each on 16 vCPUs (AMD EPYC, Intel Xeon).", "RPBE single point on a slab in our DFT code, with a search for lower electronic states, 2 runs (66 to 75 atoms): 34 to 129 s each on 16 vCPUs (AMD EPYC, Intel Xeon).", "searches for saddles and their ends with a learned potential, and not DFT (75 atoms): 34 s on one shared H100.", "rev-vdW-DF2 force constants of an adsorbate by finite differences in our DFT code, 2 runs (75 atoms): 368 to 415 s each on 16 vCPUs (AMD EPYC)."]}